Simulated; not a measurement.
{"formula": "DyCuW2O8", "space_group": "P-1", "property": "surface energy and band edges", "of": {"face": "(1 0 1)", "termination": "O, with O at 0.45 Å and O at 0.74 Å beneath it as cut"}, "method": {"name": "r²SCAN on a slab", "program": "our DFT code"}, "notes": ["The slab is bare and stoichiometric. A learned potential (PET-OMat) chose its cut and starting positions, from which r²SCAN relaxed it.", "The values leave out spin–orbit coupling.", "The remaining notes are on the crystal's structure and ground state.", "Dy is calculated as trivalent, with its 4f electrons held in the core, so their moment and levels are left out. Its PAW file is pslibrary's, regenerated with an added f projector that was set by agreement with VASP.", "r²SCAN binds monovalent Cu in oxides too weakly against divalent Cu and the metal, by about 0.1 eV for each Cu atom in our test against measurement. So it makes Cu₂O unstable against CuO and Cu, though the real one is stable.", "r²SCAN puts Cu's and Ag's filled d levels too high, so such a compound's gap is typically 0.8 to 1.5 eV too narrow, and can close.", "The ground state's values with spin–orbit coupling are our DFT code's without it, plus the changes that VASP finds in r²SCAN, since our DFT code can't add it with our PAW files that hold 4f electrons in the core."], "caution": "Some of these results are doubtful; see the notes after them.", "structure": {"cell": {"a": 5, "b": 6.012, "c": 6.029, "alpha": 109.62, "beta": 91.91, "gamma": 113.22}, "sites": [["Dy", "1a", 0, 0, 0], ["Cu", "1f", 0.5, 0, 0.5], ["W", "2i", 0.2436, 0.4797, 0.6715], ["O", "2i", 0.0061, 0.2544, 0.7868], ["O", "2i", 0.0327, 0.6936, 0.6687], ["O", "2i", 0.4563, 0.2954, 0.5238], ["O", "2i", 0.4907, 0.2661, 0.0711]], "relaxed_in": "r²SCAN", "starting_structure": "a calculated one from the Materials Project", "slab": {"atoms": 48, "thickness_A": 12.9, "surface_cell": {"a": 6.01, "b": 7.96, "gamma": 90.4}}}, "values": {"surface_energy_J_per_m2": null, "ionisation_energy_eV": null, "electron_affinity_eV": null}, "ground_state": {"method": "r²SCAN", "program": "our DFT code", "energy_above_hull_meV_per_atom": 27, "magnetic_order_without_4f_moments": "none"}, "notes_on_the_results": {"notes": ["More than 3.5 Å below the face, neighbouring atoms move 0.5 Å against each other as the slab relaxes, so it may no longer be a piece of this crystal. So its figures are unreliable, and none is given as a value.", "The cut breaks 4.2 Dy–O (2.27 Å) and 4.2 W–O (2.11 Å) bonds per nm², besides 4.2 Cu–O (2.57 Å) contacts, for the two new faces together."], "on_the_method": {"known_error": "None applies, since it gives no value."}}, "run_times": {"this_property": ["The learned potential PET-OMat, first guess at the structure, which DFT may not use (12 atoms): 9 s on 4 vCPUs (AMD EPYC).", "The learned potential PET-OMat, screening and relaxations of candidate slabs, 3 runs (at most 128 atoms): from 2.2 min (1 face) to 9.0 min (13 faces) on 16 vCPUs, summing to 15 min.", "Our DFT code, r²SCAN relaxation in a fixed cell, 5 runs (cell with vacuum): from 29 s (48 atoms, 9 k-points, 11 steps) to 2.0 min (120 atoms, 6 k-points, 9 steps) on 16 vCPUs (AMD EPYC), summing to 4.7 min.", "Our DFT code, r²SCAN single point, 9 runs: from 9 s (24 atoms, 60 k-points) to 58 s (120 atoms, 8 k-points, cell with vacuum) on 16 vCPUs (AMD EPYC), summing to 3.5 min.", "Our DFT code, r²SCAN single point (12 atoms, 96 k-points): 12 s on 4 vCPUs (AMD EPYC).", "Our DFT code, r²SCAN single point with band energies, 2 runs (bands at 17 k-points, cell with vacuum): 67 s (72 atoms, 12 k-points) and 1.9 min (120 atoms, 8 k-points) on 16 vCPUs (AMD EPYC).", "Our DFT code, r²SCAN single point with band energies, 2 runs (12 atoms, bands at 1 k-point): 7 s (60 k-points) and 13 s (120 k-points) on 4 vCPUs (AMD EPYC).", "Our DFT code, HSE06 single point with band energies (12 atoms, 120 k-points, bands at 4 k-points): 4.0 min on 16 vCPUs (AMD EPYC).", "Our DFT code, HSE06 single point (48 atoms, 4 k-points, cell with vacuum): 22 min on 16 vCPUs (AMD EPYC).", "Our DFT code, HSE06 single point (72 atoms, 4 k-points, cell with vacuum): 46 min on 32 vCPUs (Intel Xeon).", "Together these used 39 vCPU-hours.", "These runs were for 3 cuts of its faces together."]}}